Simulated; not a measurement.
{"formula": "C16H12Cl2CoN8", "space_group": "P-1", "property": "dielectric response", "method": {"name": "r²SCAN+rVV10 finite displacements for the vibrations and the Born charges, by forces and Berry phases, and HSE06 perturbation theory for the electronic permittivity, at 0 K, in its magnetic order", "program": "dft", "known_error": "In our tests of this method on magnetic insulators in which HSE06 gave a value, most of them with a U, the electronic permittivity was typically 5% from the measured one (12 crystals, whose mean errors reached 10%), and the static one typically 7% (15, many measured at room temperature, whose mean errors reached 21%), but no tested crystal was molecular or hydrogen-bonded or was made of layers or chains."}, "notes": ["Perturbation theory here doesn't take r²SCAN with spin, so the electronic permittivity is HSE06's, on the same structure.", "Harmonic stretches of bonds to H lie several per cent above the real ones.", "Any group that turns in the real crystal, and would add to the static permittivity, is held here in one orientation.", "The indices and the reflectance, at normal incidence, hold well below the gap and above the vibrations, and the polarisability is by Clausius and Mossotti's relation. A single permittivity is a mean over directions, and the single index and the reflectance follow from the mean electronic permittivity. The principal indices are listed lowest first, and the birefringence is their spread.", "Tensors have x along a and y in the plane of a and b, and a Born tensor is that of the atom at its site's listed position, with a row for each direction of the field. An element's sites are numbered in the structure's order.", "The listed frequencies are harmonic, at Γ and transverse, with each degenerate set given once. Stability away from Γ wasn't calculated.", "The remaining notes are on the crystal's structure and ground state.", "Without a U, the gap in r²SCAN+rVV10 of a compound with moments on an open d shell can be several times too narrow.", "r²SCAN+rVV10 can choose the wrong magnetic order, or give one to a crystal that really has none."], "caution": "Some of these results are doubtful; see the notes after them.", "values": {"static_permittivity": 3.63, "electronic_permittivity": 2.84, "ionic_permittivity": 0.79, "refractive_index": 1.69, "principal_refractive_indices": [1.627, 1.685, 1.744], "birefringence": 0.117, "reflectance_below_the_gap": 0.065, "electronic_polarisability_Å3_per_formula_unit": 39.0, "static_permittivity_tensor": [[3.34, -0.31, 0.18], [-0.31, 4.34, -0.04], [0.18, -0.04, 3.21]], "electronic_permittivity_tensor": [[2.9, -0.14, 0.1], [-0.14, 2.88, 0.04], [0.1, 0.04, 2.75]], "born_charges_e": [{"site": "Co", "mean": 2.28, "tensor": [[1.87, -0.3, 0.39], [-0.35, 2.76, 0.26], [0.39, 0.06, 2.21]]}, {"site": "C1", "mean": 0.24, "tensor": [[0.36, 0.05, 0.35], [0.04, 0.03, 0.08], [-0.18, 0, 0.33]]}, {"site": "C2", "mean": 1.4, "tensor": [[1.42, -1.39, 0.09], [-1.81, 2.45, -0.14], [-0.09, 0.07, 0.32]]}, {"site": "C3", "mean": 1.31, "tensor": [[0.29, -0.14, 0.06], [0.15, 3.3, 0.12], [0.04, 0.06, 0.32]]}, {"site": "C4", "mean": -0.24, "tensor": [[-0.39, -0.06, -0.56], [-0.07, -0.14, -0.05], [-0.2, -0.03, -0.21]]}, {"site": "C5", "mean": 0.25, "tensor": [[0.26, 0.04, -0.19], [0.03, 0.01, -0.04], [0.25, 0.03, 0.47]]}, {"site": "C6", "mean": 0.34, "tensor": [[1.08, -0.04, -0.01], [0.01, 0.09, -0.06], [0.38, -0.09, -0.14]]}, {"site": "C7", "mean": 0.26, "tensor": [[0.16, 0.08, 0.28], [0.06, 0.04, 0.07], [0.05, 0.1, 0.58]]}, {"site": "C8", "mean": -0.28, "tensor": [[-0.04, 0.02, 0.08], [0.03, -0.14, 0.01], [-0.1, -0.04, -0.65]]}, {"site": "N1", "mean": -1.14, "tensor": [[-1.02, 0.64, 0.03], [0.84, -1.7, 0], [0.05, -0.06, -0.69]]}, {"site": "N2", "mean": -1.11, "tensor": [[-0.65, 0.15, -0.02], [-0.03, -2.02, -0.12], [-0.02, 0.01, -0.67]]}, {"site": "N3", "mean": -0.65, "tensor": [[-0.59, -0.01, -0.2], [0.02, -0.53, -0.02], [-0.17, -0.1, -0.83]]}, {"site": "N4", "mean": -1.71, "tensor": [[-1.18, 0.85, 0], [0.97, -3.52, 0.06], [0.13, 0.02, -0.42]]}, {"site": "H1", "mean": 0.11, "tensor": [[-0.02, -0.04, -0.04], [-0.04, 0.18, -0.03], [0.04, -0.02, 0.15]]}, {"site": "H2", "mean": 0.12, "tensor": [[0.11, 0.01, 0.05], [0, 0.16, 0.01], [0.05, -0.01, 0.08]]}, {"site": "H3", "mean": 0.13, "tensor": [[0.04, -0.02, -0.02], [-0.01, 0.18, -0.05], [-0.02, -0.03, 0.19]]}, {"site": "H4", "mean": 0.12, "tensor": [[0.11, 0.02, 0.09], [0.04, 0.22, 0.03], [0.04, 0.01, 0.05]]}, {"site": "H5", "mean": 0.05, "tensor": [[-0.07, 0.04, -0.07], [0, 0.12, -0.04], [-0.14, -0.05, 0.11]]}, {"site": "H6", "mean": 0.05, "tensor": [[-0.03, -0.05, -0.05], [-0.06, 0.08, 0.05], [-0.11, 0.08, 0.12]]}, {"site": "Cl", "mean": -0.4, "tensor": [[-0.79, 0.01, -0.05], [0, -0.19, -0.01], [-0.21, 0, -0.22]]}], "infrared_active_frequencies_cm-1": [52, 57, 66, 72, 97, 131, 146, 173, 181, 195, 208, 228, 246, 253, 277, 287, 363, 398, 486, 515, 516, 544, 581, 652, 677, 731, 753, 799, 842, 879, 930, 953, 985, 1003, 1035, 1088, 1120, 1199, 1213, 1231, 1286, 1332, 1349, 1429, 1432, 1446, 1520, 1588, 1638, 2246, 2284, 3054, 3105, 3178, 3184, 3193, 3198], "permittivity_that_each_adds": [0.09, 0.02, 0.12, 0.01, 0.01, 0.02, 0.01, 0.02, 0.03, 0.09, 0.02, 0.04, 0.03, 0.04, 0.02, 0.07, 0.0, 0.0, 0.02, 0.0, 0.02, 0.0, 0.0, 0.01, 0.0, 0.01, 0.01, 0.0, 0.0, 0.0, 0.0, 0.0, 0.0, 0.0, 0.0, 0.0, 0.0, 0.0, 0.0, 0.0, 0.0, 0.0, 0.0, 0.0, 0.01, 0.0, 0.0, 0.0, 0.0, 0.05, 0.0, 0.0, 0.0, 0.0, 0.0, 0.0, 0.0], "other_optical_frequencies_cm-1": [36, 50, 68, 81, 83, 96, 103, 114, 117, 159, 174, 203, 213, 225, 254, 266, 359, 392, 492, 511, 514, 542, 580, 657, 677, 730, 753, 808, 843, 879, 932, 951, 980, 1000, 1035, 1088, 1120, 1199, 1212, 1230, 1286, 1332, 1345, 1429, 1433, 1443, 1519, 1587, 1637, 2216, 2287, 3054, 3105, 3178, 3184, 3194, 3197], "highest_polar_longitudinal_frequency_cm-1": 3198}, "structure": {"cell": {"a": 7.186, "b": 7.44, "c": 8.732, "alpha": 104.83, "beta": 94.56, "gamma": 105.59}, "sites": [["Co", "1a", 0, 0, 0], ["C", "2i", 0.1248, 0.1535, 0.3634], ["C", "2i", 0.2202, 0.6813, 0.9176], ["C", "2i", 0.2361, 0.3801, 0.9247], ["C", "2i", 0.2456, 0.2225, 0.5104], ["C", "2i", 0.3829, 0.132, 0.2291], ["C", "2i", 0.4271, 0.6723, 0.3229], ["C", "2i", 0.4461, 0.2482, 0.5158], ["C", "2i", 0.4854, 0.7992, 0.629], ["N", "2i", 0.1569, 0.8095, 0.913], ["N", "2i", 0.1855, 0.2169, 0.9242], ["N", "2i", 0.1915, 0.1092, 0.2242], ["N", "2i", 0.3132, 0.5561, 0.9205], ["H", "2i", -0.0314, 0.132, 0.3548], ["H", "2i", 0.1837, 0.2539, 0.6196], ["H", "2i", 0.3316, 0.7825, 0.6329], ["H", "2i", 0.4312, 0.0943, 0.1139], ["H", "2i", 0.4227, 0.5216, 0.268], ["H", "2i", 0.4844, 0.757, 0.2427], ["Cl", "2i", 0.1786, 0.6721, 0.3265]], "relaxed_in": "r²SCAN+rVV10", "starting_structure": "a measured one from the Crystallography Open Database"}, "ground_state": {"method": "r²SCAN+rVV10", "program": "dft", "energy_above_hull_meV_per_atom": 307, "magnetic_order": "ferromagnetic", "kind_of_order_is_decided_in_this_method": false}, "notes_on_the_results": {"notes": ["Of the 0.79 that the ions add to the mean permittivity, 0.12 comes from the vibration at 66 cm⁻¹ (kinetic energy 48% C, 22% Cl and 12% N), 0.09 from that at 52 cm⁻¹ (48% C, 25% Cl and 16% H) and 0.09 from that at 195 cm⁻¹ (35% N, 31% Co and 22% C). The polar vibrations' mean frequency, weighted by what each adds and taken over inverse squares, is 100 cm⁻¹.", "The lowest optical vibration's kinetic energy is 42% C, 30% Cl and 23% N, and the highest one's 91% H.", "The lowest vibration at Γ, at 36 cm⁻¹, is too near zero to tell whether the crystal would distort.", "Where the gap without exact exchange is narrow or closed, as it is here, HSE06's electronic permittivity can be far off.", "The structure's symmetry forbids piezoelectricity.", "For comparison, the crystal was relaxed again and calculated wholly in PBEsol, with a U of 3.32 eV on Co, without dispersion forces. Its volume there is 10.1% larger. Its gap on the k-mesh is then 2.32 eV. That gives a mean electronic permittivity of 2.82 and a static one of 3.53, with the lowest vibration at 32 cm⁻¹. That relaxation, and any run in PBEsol with phonons or Berry phases, count in this record's times, but not in its values.", "The remaining notes are on the crystal's structure and ground state.", "Its volume ends 6% smaller than in the measured structure from which it began. The calculation leaves out thermal and zero-point expansion.", "The magnetic order is undecided, since the lowest states are too close to rank with confidence. The spins lie 7.2 Å or more apart and hardly couple, so they would be paramagnetic at all but the lowest temperatures.", "With one of its ions in another spin state, the crystal lies lower than in the state to which the values belong."]}, "run_times": {"this_property": ["r²SCAN+rVV10 finite-difference Γ-point phonons with their ground state, 2 runs (39 atoms, spin-polarised): 45 min (64 k-points) and 2.5 h (245 k-points) on 16 vCPUs (AMD EPYC).", "r²SCAN+rVV10 single point with Berry-phase polarisation, 118 runs (39 atoms, 150 k-points, spin-polarised): 60 s to 4.2 min each on 16 vCPUs, summing to 3.6 h.", "HSE06 single point (39 atoms, 18 k-points, spin-polarised): 81 s on 16 vCPUs (AMD EPYC).", "HSE06 DFPT permittivity and Born charges with their ground state (39 atoms, 18 k-points, further k-points of its own for the field's response, spin-polarised): 20 min on 32 vCPUs (Intel Xeon).", "PBEsol+U single point, 2 runs (39 atoms, 30 k-points, spin-polarised): 12 to 14 s each on 16 vCPUs (AMD EPYC).", "PBEsol+U search for the lowest filling of the orbitals (39 atoms, 8 k-points, spin-polarised, light settings): 2.3 min on 4 vCPUs (AMD EPYC).", "PBEsol+U relaxation, 3 runs (39 atoms, spin-polarised): from 14 s (24 k-points, 2 steps) to 83 s (30 k-points, 20 steps) on 16 vCPUs, summing to 2.3 min.", "PBEsol+U single point with band energies, 3 runs (39 atoms, 96 k-points, spin-polarised): from 26 s (bands at 15 k-points) to 47 s (bands at 109 k-points) on 16 vCPUs (AMD EPYC), summing to 1.8 min.", "PBEsol+U DFPT Γ-point phonons, permittivity and Born charges with their ground state (39 atoms, 36 k-points, further k-points of its own for the field's response, spin-polarised): 8.9 min on 16 vCPUs (AMD EPYC).", "Together these used 125 vCPU-hours."]}}